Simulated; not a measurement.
{"formula": "TlGdMo2O8", "space_group": "P-3m1", "property": "refractive index and optical absorption", "method": {"name": "r²SCAN by independent particles, moved to HSE06's gap, without excitons, local fields, phonons or spin–orbit coupling", "program": "dft", "known_error": "We have no test on magnets, and in our tests on 54 other crystals with direct gaps over 1.2 eV, it missed the refractive index measured below the gap by 3% on average."}, "notes": ["In a magnet one shift for all transitions is crude, and those within an ion's own shell, which colour many such crystals, are missing. If p, d or f levels of Tl form a band edge, spin–orbit coupling mixes them, which can shrink the spread between polarisations. r²SCAN misplaces the f levels of Gd, so the transitions from or to them are unreliable.", "The onsets share the error of HSE06's gap. In our tests on 35 oxides of early transition metals to which it gave over 4 eV, HSE06's gap was always wider than the measured one, mostly an edge of absorption, by 1.0 eV on average.", "The remaining notes are on the crystal's structure and ground state.", "In a wide-gap oxide of Ti, V, Nb, Ta, Mo or W, the gap in r²SCAN is typically 0 to 15% below the measured edge of absorption, by our tests.", "r²SCAN can choose the wrong magnetic order, or give one to a crystal that really has none."], "caution": "The crystal's structure or ground state is in some doubt; see the notes after the results.", "values": {"refractive_index_at_long_wavelengths": 1.89, "electronic_permittivity": 3.59, "refractive_index_at_589_nm": 1.94, "refractive_index_at_589_nm_by_polarisation": {"across c": 1.93, "along c": 1.97}, "birefringence_at_long_wavelengths": 0.04, "birefringence_at_589_nm": 0.039, "abbe_number": 27, "onset_of_direct_absorption_at_1_per_μm_eV": 5.1, "onset_above_band_gap_eV": 0.11, "onset_of_direct_absorption_at_10_per_μm_eV": 5.43, "direct_absorption_at_589_nm_per_μm": 0, "efficiency_of_an_ideal_solar_cell_0.5_μm_thick_by_direct_absorption_percent": 0.0}, "structure": {"cell": {"a": 6.015, "c": 7.584}, "sites": [["Tl", "1a", 0, 0, 0], ["Gd", "1b", 0, 0, 0.5], ["Mo", "2d", "1/3", "2/3", 0.2359], ["O", "2d", "1/3", "2/3", 1.0091], ["O", "6i", 0.1716, 0.8284, 0.3128]], "relaxed_in": "r²SCAN", "starting_structure": "a calculated one from the Open Quantum Materials Database"}, "ground_state": {"method": "r²SCAN", "program": "dft", "energy_above_hull_meV_per_atom": 39, "magnetic_order": "ferromagnetic", "kind_of_order_is_decided_in_this_method": false}, "notes_on_the_results": {"notes": ["Every transition is moved up by 0.87 eV, which makes the least direct gap 4.99 eV, as in HSE06. That is also its band gap.", "The transition across r²SCAN's least direct gap, at A, is allowed: its Kane energy 2|p|²/m is 1.23 eV, as a mean over polarisations (1.8 across c and 0.00 along c). That is summed over the 2 transitions within about 0.03 eV of the lowest.", "Some polarisation reaches 1 per μm at 5.04 eV, and at 5.33 eV all of them do, a spread of 0.29 eV. By axis, it is first reached at 5.04 eV across c and 5.33 eV along c.", "Up to 12 eV, the mean ε₂, smoothed by 0.1 eV, has peaks of 6.5 at 6.0 eV, 5.9 at 8.4 eV and 3.4 at 10.4 eV.", "The remaining notes are on the crystal's structure and ground state.", "The crystal lies 39 meV per atom above another structure of this formula, one from the Materials Project in space group Pbcn.", "The magnetic order is undecided, since the lowest states are too close to rank with confidence.", "The gap depends on the order: in r²SCAN and on the same k-points, another state, with opposed spins and no net moment, has a gap that is 0.08 eV wider."]}, "run_times": {"this_property": ["HSE06 single point with band energies (12 atoms, 18 k-points, bands at 2 k-points, spin-polarised): 28 s on 16 vCPUs (Intel Xeon).", "r²SCAN single point with independent-particle optics (12 atoms, 144 k-points, 126 bands, k·p interpolation between the k-points, spin-polarised): 2.8 min on 4 vCPUs (Intel Xeon).", "r²SCAN single point with independent-particle optics (12 atoms, 144 k-points, 1 k-point for the optics, 47 empty bands, spin-polarised): 53 s on 4 vCPUs (AMD EPYC).", "Together these used 22 vCPU-minutes."]}}